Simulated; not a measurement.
{"formula": "Cu2CdGeSe4", "space_group": "Pmn2_1", "property": "point defect", "of": {"defect": "Se vacancy", "site": ["Se", "4b", 0.2336, 0.8463, 0.8627]}, "method": {"name": "r²SCAN supercell at one k-point, searched from several starting structures in PBEsol, corrected for its size, and set against HSE06's band edges", "program": "VASP 6.6.1, with our DFT code for the band edges and the permittivity, and pydefect 0.10.1 for the correction", "known_error": "Seven anion vacancies' levels were 0.6 eV from measured ones on average; formation energies were 0.5 eV off for Schottky and Frenkel pairs, nearly all in halides, and a like calculation of neutral oxygen vacancies was 0.8 eV off."}, "notes": ["The remaining notes are on the crystal's structure and ground state.", "r²SCAN puts Cu's and Ag's filled d levels too high, so such a compound's gap is typically 0.6 to 1.1 eV too narrow, and can close."], "caution": "Some of these results are doubtful; see the notes after them.", "values": {"host_band_gap_eV": 0.94, "stable_charges": [0], "further_charges_may_be_stable": true, "transition_levels": [], "formation_energy_with_fermi_level_at_valence_band_top_eV": {"0": 1.61}, "formation_energy_with_fermi_level_in_mid_gap_eV": 1.61, "growth_for_these_energies": {"favours_the_defect": "most", "chemical_potentials_from_elements_at_0_K_eV": {"Se": -0.48}, "in_equilibrium_with": ["the phases into which the crystal would decompose, in its place", "elemental Ge", "solid GeSe₂ from the Materials Project"]}}, "structure": {"cell": {"a": 8.102, "b": 6.891, "c": 6.62}, "sites": [["Cu", "4b", 0.2486, 0.1723, 0], ["Cd", "2a", 0, 0.3446, 0.4961], ["Ge", "2a", 0, 0.6745, 0.995], ["Se", "2a", 0, 0.3389, 0.8984], ["Se", "2a", 0, 0.7048, 0.3575], ["Se", "4b", 0.2336, 0.8463, 0.8627]], "relaxed_in": "r²SCAN", "starting_structure": "a calculated one from the Open Quantum Materials Database"}, "ground_state": {"method": "r²SCAN", "program": "our DFT code", "energy_above_hull_meV_per_atom": 6, "magnetic_order": "none"}, "notes_on_the_results": {"notes": ["Charges from +2 to 0 were calculated, in a supercell of 48 atoms whose images lie 9.6 Å apart. There, at one mean-value k-point, away from Γ, VASP relaxed eight defect structures with PBEsol, and then, with r²SCAN, the best at each charge that the defect held. A relaxation stops, often at its first step in the second functional, once it is predicted to gain under 4 meV more in the first or 8 meV in the second, and that gain is counted. One that runs out of steps may have up to 50 meV left. The size correction (after Kumagai and Oba) uses a static permittivity of 12.0 to 12.6 by axis, from our DFT code's perturbation theory with r²SCAN. That functional gives this crystal a direct gap of only 0.21 eV, so the permittivity is a rough one, from a coarse k-mesh that avoids the points of high symmetry. Of three sites it is on the one that is lowest at a charge of +2, by 0.02 and 0.24 eV in PBEsol. Its other charges were started only there, and on another site its levels may differ.", "Aligned by the mean electrostatic potential, HSE06's valence-band top lies 0.55 eV below r²SCAN's, and its conduction-band bottom 0.17 eV above r²SCAN's, whose gap is 0.21 eV with the supercell's settings. Unless it is said below, a deep level stays put while those edges move, so its depth changes by that edge's shift.", "The defect is neutral at every Fermi level, with no level in the gap.", "At a charge of 0, its nearest Ge (at first 2.40 Å away) moves about 0.5 Å inwards, its 2 nearest Cu (at first 2.42 Å away) move about 0.6 Å outwards, and its nearest Cd (at first 2.68 Å away) moves about 0.55 Å outwards.", "These energies put the crystal 6 meV per atom above its competing phases of other formulas, which is within the functional's error, so it is taken as level with them, which narrows the chemical potentials' range or fixes them.", "No run was made at a negative charge, since the search stops where PBEsol shows no level of the defect's own for more electrons, so such a state isn't ruled out.", "Another form of this crystal is 3 meV per atom lower, so this one may be unstable to a distortion that this supercell can't hold."]}, "run_times": {"this_property": ["Our DFT code, r²SCAN single point (16 atoms, 36 k-points): 26 s on 4 vCPUs (AMD EPYC).", "Our DFT code, HSE06 single point, 2 runs (16 atoms, 54 k-points): 4.3 to 4.7 min each on 16 vCPUs (AMD EPYC).", "Our DFT code, HSE06 single point with band energies (16 atoms, 54 k-points, bands at 4 k-points): 7.3 min on 16 vCPUs (AMD EPYC).", "Our DFT code, r²SCAN single point with band energies (16 atoms, 54 k-points, bands at 4 k-points): 33 s on 4 vCPUs (AMD EPYC).", "Our DFT code, r²SCAN DFPT permittivity and Born charges with their ground state (16 atoms, 36 k-points): 11 min on 16 vCPUs (AMD EPYC).", "Our DFT code, r²SCAN DFPT Γ-point phonons with their ground state (16 atoms, 36 k-points): 98 min on 16 vCPUs (AMD EPYC).", "pydefect, finite-size charge corrections, 5 runs: 2 to 3 s each on 4 vCPUs, summing to 11 s.", "Its runs, timed or not, include those on the perfect crystal, and any on an element, but not those behind its hull of competing phases."]}}